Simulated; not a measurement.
{"material": "amorphous Zn₄₁Ga₃₂In₂₇ oxide", "nominal_atomic_percent": {"Ga": 13.94, "In": 11.76, "O": 56.43, "Zn": 17.86}, "how_its_cells_were_made": "The learned potential PET-MAD-S 1.6 cooled 6 melts of about 101 atoms (starting temperature 3000 to 3600 K) at 65 to 79 K/ps, with its pressure corrected to DFT's, to 45% of their starting temperature, and then to 300 K in a few ps. VASP, in r²SCAN+rVV10 without spin, then relaxed each glass's atoms and volume at 0 K. Springs kept the hot anions from pairing. So fast a quench leaves more disorder than a real glass has, and the composition may really crystallise or unmix.", "cell": "Number 4 of 6. One cell's values scatter about the glass's.", "atoms_in_the_cell": {"Ga": 14, "In": 12, "O": 57, "Zn": 18}, "structure": {"method": "A learned potential's quench, last relaxed in r²SCAN+rVV10 by our DFT code.", "cubic_cell_side_angstrom": 10.833, "positions_angstrom": {"Ga": [[7.55, 7.56, 9.93], [9.22, 1.15, 5.78], [9.84, 9.08, 5.29], [2.14, 5.37, 4.75], [0.59, 4.95, 7.22], [4.47, 3.13, 1.01], [6.48, 0.96, 1.89], [4.01, 10.76, 7.31], [2.85, 4.23, 9.15], [5.29, 2.98, 7.23], [1.46, 8.12, 3.18], [9.46, 4.86, 9.79], [1.55, 1.55, 1.92], [3.76, 2.64, 4.04]], "In": [[0.94, 9.82, 0.03], [4.23, 6.38, 0.19], [9.76, 7.6, 1.05], [4.45, 8.15, 5.08], [7.13, 5.34, 1.47], [9.71, 5.67, 4.06], [3.77, 10.65, 2.73], [9.54, 7.4, 7.68], [1.34, 4.63, 1.35], [6.74, 3.26, 4.12], [5.41, 8.25, 7.94], [9.47, 2.71, 1.68]], "O": [[5.6, 1.75, 0.46], [9.5, 7.75, 9.78], [2.94, 3.48, 10.83], [3.11, 8.84, 3.6], [2.91, 5.85, 1.76], [2.0, 10.66, 1.57], [0.91, 6.59, 4.11], [10.53, 4.41, 5.65], [0.68, 6.79, 7.69], [2.18, 3.68, 3.96], [7.86, 5.65, 10.32], [7.62, 8.53, 0.66], [7.59, 8.4, 8.17], [1.72, 8.59, 9.53], [5.74, 6.98, 9.61], [9.43, 5.17, 7.96], [5.84, 6.78, 6.49], [5.25, 9.93, 6.15], [2.85, 6.02, 9.56], [0.61, 2.64, 0.78], [9.99, 9.78, 1.16], [0.07, 1.5, 3.09], [10.55, 4.26, 2.73], [9.23, 3.06, 10.19], [8.88, 1.02, 7.56], [7.44, 0.32, 9.67], [5.46, 4.57, 0.23], [0.38, 9.47, 4.11], [7.65, 3.52, 2.22], [8.32, 0.86, 1.78], [10.81, 5.59, 10.83], [8.37, 2.62, 5.25], [6.99, 3.49, 7.94], [3.53, 7.77, 6.96], [9.13, 7.39, 5.48], [3.34, 1.97, 2.19], [0.95, 7.89, 1.45], [7.72, 5.11, 4.83], [4.96, 3.73, 2.86], [6.11, 1.19, 3.68], [5.52, 10.16, 1.77], [2.23, 10.36, 6.93], [6.38, 8.49, 4.13], [8.65, 6.55, 2.43], [1.11, 3.77, 8.62], [0.24, 1.26, 5.85], [4.65, 1.5, 8.03], [0.34, 0.5, 9.5], [4.46, 4.37, 8.17], [10.18, 9.41, 7.08], [5.57, 6.73, 1.87], [2.31, 4.92, 6.5], [3.83, 6.15, 4.66], [4.57, 9.88, 8.9], [3.24, 0.87, 4.51], [5.02, 3.17, 5.44], [8.68, 10.48, 4.73]], "Zn": [[4.41, 5.59, 2.98], [5.44, 0.53, 9.77], [6.56, 10.41, 4.71], [8.01, 2.1, 8.96], [1.91, 8.45, 7.65], [6.19, 4.86, 9.24], [0.32, 2.37, 9.69], [0.45, 0.23, 7.64], [8.39, 10.36, 0.27], [4.06, 5.82, 6.8], [1.6, 0.05, 5.07], [0.39, 2.92, 4.52], [6.4, 8.46, 2.17], [8.33, 10.16, 8.18], [7.18, 6.95, 5.14], [8.45, 4.16, 6.5], [1.09, 6.82, 9.75], [9.84, 10.69, 2.89]]}}, "density": {"method": "The volume that VASP's r²SCAN+rVV10 gave after the learned potential's quench.", "known_error": "It was 4% from the measured density (root mean square) in 45 oxide glasses and dense films.", "g_per_cm3": 5.8}, "thermal_conductivity": {"method": "Calculated by the harmonic theory of Allen and Feldman, in r²SCAN+rVV10 without spin, by our plane-wave PAW DFT code. That relaxed the cell's atoms again at its volume, to 0.003 eV/Å, and found its force constants by perturbation theory, at 500 eV and Γ. They were interpolated to 4×4×4 wavevectors, with the long-ranged forces of the Born charges. A mode's diffusivity sums its couplings to the others by the heat flux, and we gave that sum's delta function a Gaussian's standard deviation of 0.97 meV, which is four spacings of the lower half of the modes. The modes have Bose–Einstein statistics, and the structure is frozen at every temperature. Anharmonicity, the long free paths of sound waves, any electrons' heat and a film's interfaces are left out.", "known_error": "It usually reads low, and it failed its check on films. For about 55 bulk oxide glasses at room temperature, it gave a median 0.8 of the measured value, and 0.65 to 1.1 for eight in ten. About a quarter of those were measured as diffusivities, which we multiplied by our own heat capacities. For 19 oxide and nitride films the median was 0.8 too, but that range was 0.5 to 1.6, and it predicted the changes between one laboratory's films no better than assuming none. In–Zn and In–Ga–Zn oxides read 0.45 to 0.75, and no oxide of Hf or Zr could be checked. Other temperatures are nearly unchecked, and the cold values can be much lower still, as Si₃N₄'s was at 100 K.", "at_300_k_w_per_m_k": 0.752, "along_x_y_and_z_at_300_k_w_per_m_k": [0.758, 0.753, 0.746], "by_temperature_w_per_m_k": {"100 K": 0.441, "150 K": 0.571, "200 K": 0.655, "250 K": 0.713, "300 K": 0.752, "400 K": 0.8, "500 K": 0.826, "600 K": 0.841}}, "dielectric_response": {"method": "Perturbation theory in r²SCAN+rVV10 by our DFT code, on a shifted 2×2×2 mesh, with the ions' part from the harmonic modes at Γ. One soft mode can dominate that part in a cell.", "known_error": "These weren't themselves checked against measurements. In 356 oxide cells both constants were a median 2% above those of a method in VASP, whose static constant erred by about 25% against measured oxides. That one was 1.6 to 1.8 times too high for five of nine films with much La or Zr, and only 0.4 to 0.6 of the four highest measured constants, those of Nb₂O₅, SrTa₂O₆, LaLuO₃ and a bismuth borate.", "electronic_dielectric_constant": 4.03, "static_dielectric_constant": 12.0, "mean_born_charges_e": {"Ga": 2.86, "In": 3.16, "O": -2.04, "Zn": 2.14}}, "run_times": ["r²SCAN+rVV10 relaxation, perturbation theory with a field and Allen–Feldman sums in our DFT code (101 atoms): 697 s on 16 vCPUs (AMD EPYC)."]}